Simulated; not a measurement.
{"formula": "Au3Sb", "space_group": "Pnma", "property": "electric field gradients and quadrupole couplings", "method": {"name": "r²SCAN", "program": "dft", "known_error": "These runs use's own PAW data, which differ from the ground state's."}, "notes": ["The gradients are for atoms at rest. Vzz is the tensor's principal value of largest size. A coupling is the size of eQVzz/h, for the isotope's tabulated quadrupole moment Q (Stone, IAEA, INDC(NDS)-0833, 2021). A site's number counts its element's sites in the structure's order.", "Spin–orbit coupling is left out, which can move the gradients at and beside Au and Sb. In our tests it moved some heavy elements' by next to nothing, and Bi's in Bi₂Se₃ by over half."], "caution": "Some of these results are doubtful; see the notes after them.", "structure": {"cell": {"a": 6.38, "b": 6.846, "c": 7.603}, "sites": [["Au", "4c", 0.1015, 0.25, 0.209], ["Au", "8d", 0.1932, 0.0357, 0.9023], ["Sb", "4c", 0.0753, 0.25, 0.59]], "relaxed_in": "r²SCAN", "starting_structure": "a calculated one from the Alexandria database"}, "values": {"sites": {"Au1": {"Vzz_1e21_V_per_m2": 9.83, "asymmetry": 0.14, "Vzz_axis": "at 80° to its shortest bond (to Au)", "isotope": "197Au", "quadrupole_coupling_size_MHz": 130, "highest_NQR_line_MHz": 65.2}, "Au2": {"Vzz_1e21_V_per_m2": 8.0, "asymmetry": 0.91, "Vzz_axis": "at 88° to its shortest bond (to Au)", "isotope": "197Au", "quadrupole_coupling_size_MHz": 106, "highest_NQR_line_MHz": 59.8}, "Sb": {"Vzz_1e21_V_per_m2": 2.69, "asymmetry": 0.12, "isotope": "121Sb", "quadrupole_coupling_size_MHz": 35.3, "highest_NQR_line_MHz": 10.6}}}, "ground_state": {"method": "r²SCAN", "program": "dft", "energy_above_hull_meV_per_atom": 69, "magnetic_order": "none"}, "notes_on_the_results": {"notes": ["By Löwdin's projections in the DFT code, Au1's d orbitals hold 9.75 electrons, and dxy + dx²−y² − (dxz + dyz)/2 − dz² is −0.05, with z along the axis of Vzz; Au2's d orbitals hold 9.69 electrons, and dxy + dx²−y² − (dxz + dyz)/2 − dz² is +0.03, with z along the axis of Vzz. These counts move charge from anions to cations, so they compare only between sites with like neighbours, and to about 0.03 electron. A positive imbalance makes Vzz more positive, but uneven p orbitals, which aren't counted, often outweigh it.", "The gradient at Au1 and Au2 is less sure than the known error says. Those of linear gold(I) were 11 to 38% too small, and those of square-planar gold(III) up to 1.9 mm/s off, most of all where the measured one is near zero.", "At Sb, a coarser mesh of k-points may change the gradient by up to a quarter, or by 0.04 × 10²¹ V/m² where it is small.", "Where the asymmetry is near 1, Vzz's sign and axis say little.", "The remaining notes are on the crystal's structure and ground state.", "Learned potentials relaxed some other structures of this formula and put them higher, and DFT didn't calculate them, so one may still be lower."]}, "run_times": {"this_property": ["r²SCAN single point with electric field gradients (16 atoms, 560 k-points): 2.0 min on 4 vCPUs (Intel Xeon).", "r²SCAN single point with electric field gradients on a coarser k-mesh as a check (16 atoms, 256 k-points): 65 s on 4 vCPUs (Intel Xeon).", "r²SCAN single point (16 atoms, 256 k-points): 35 s on 16 vCPUs (Intel Xeon).", "Together these used 22 vCPU-minutes."]}}